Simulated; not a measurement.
{"formula": "BaCaCd2F8", "space_group": "Pmmm", "property": "orbital make-up of the electronic states", "method": {"name": "r²SCAN, with Löwdin's projections of the states", "program": "our DFT code", "known_error": "In our tests on 61 crystals, our DFT code and VASP agreed within 0.05 eV on a centre and 1 point on a share nine times in ten, but another choice of orbitals often changes a share by 10 to 60% of itself, and typically moves a centre by 0.1 eV, or by 0.3 for an early metal's d and 0.7 for a metal's p."}, "notes": ["Our DFT code projects the states on free atoms' orbitals, made orthogonal by Löwdin's method, and our own script averages over energy, so counts and shares are approximate.", "A shell's centre is the mean energy of the middle 80% of its filled states, over all its element's atoms, and its marks are the means around their 10% and 90% points. Its count includes its share of the bonds, so a formally empty shell has one too.", "What a shell has below the lowest energy that is counted, as in the 2s bands of N, O and F, is left out, so its count can be short.", "In our tests against measurement (in arXiv:1505.05245 and arXiv:2007.11150), r²SCAN put the d states of Zn and Cd 1.6 to 3.2 eV too high.", "Energies are from the valence-band top, and states are counted down to −12 eV, or −17 for Ba 5p and Cd 4d. A shell may have gaps between its marks, so its centre is a mean and needn't be a level. Weight in a distant band can pull a mark far out, and the centre too.", "The shares of the highest filled and the lowest empty state are means over any states that are degenerate with them. Those within 0.3 eV can differ, since a flatter band nearby can outweigh that state.", "The empty d shells of Ba and Ca are projected on for the shares, and not for the counts.", "The d shells of Ba and Ca are wide enough to take in part of the neighbours' states, so their weight in the filled states can be too high.", "These states are calculated without spin–orbit coupling, which would split Ba 5p.", "The remaining notes are on the crystal's structure and ground state.", "The gap of a halide in r²SCAN is typically 25 to 35% too narrow, by our tests."], "caution": "Some of these results are doubtful; see the notes after them.", "structure": {"cell": {"a": 3.979, "b": 5.652, "c": 7.846}, "sites": [["Ba", "1a", 0, 0, 0], ["Ca", "1c", 0, 0, 0.5], ["Cd", "2t", 0.5, 0.5, 0.2629], ["F", "2o", 0.5, 0.283, 0], ["F", "2p", 0.5, 0.2455, 0.5], ["F", "4u", 0, 0.2658, 0.2716]], "relaxed_in": "r²SCAN", "starting_structure": "a calculated one from the Alexandria database"}, "values": {"filled_shells": {"Ba 5p": {"electrons_per_atom": 5.9, "centre_eV": -8.18, "lower_mark_eV": -8.3, "upper_mark_eV": -5.3}, "Cd 4d": {"electrons_per_atom": 10.0, "centre_eV": -4.79, "lower_mark_eV": -5.1, "upper_mark_eV": -3.1}, "F 2p": {"electrons_per_atom": 5.8, "centre_eV": -1.31, "lower_mark_eV": -3.1, "upper_mark_eV": -0.3}}, "shares_within_0.3_eV_of_the_valence_band_top_percent": {"F 2p": 92, "Cd 4d": 5, "the rest": 2}, "shares_within_0.3_eV_of_the_conduction_band_bottom_percent": {"F 2p": 5, "Ba 5d": 1, "Ca 3d": 1, "the rest": 93}, "shares_of_the_highest_filled_state_percent": {"F 2p": 92, "Cd 4d": 8}, "shares_of_the_lowest_empty_state_percent": {"F 2p": 3, "Ba 5d": 1, "Ca 3d": 1, "the rest": 95}}, "ground_state": {"method": "r²SCAN", "program": "our DFT code", "energy_above_hull_meV_per_atom": 59, "magnetic_order": "none"}, "notes_on_the_results": {"notes": ["The highest energy at which Ba 5p holds most of the states is −7.81 eV, and the next band begins 2.55 eV above that.", "The rest of the states lies in shells that aren't named, such as most elements' outer s, or in no orbital, as between the atoms. At the conduction-band bottom it is so large that the named shells are a poor description. Most metals' empty p shells aren't projected on, so their neighbours' counts and shares take in part of that weight."]}, "run_times": {"this_property": ["Our DFT code, r²SCAN single point with density of states, 2 runs (12 atoms, 140 k-points, 980-point k-mesh for the density of states): 18 to 27 s each on 16 vCPUs (Intel Xeon).", "Of these, the runs added for the analysis of the shells (methods run: r²SCAN) used 4.8 vCPU-minutes.", "Of these, the runs added for the analysis of the band edges (methods run: r²SCAN) used 7.2 vCPU-minutes.", "A calculation may also rest on runs that weren't added for it."]}}